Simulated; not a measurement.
{"formula": "Sc2Zr", "space_group": "R32", "property": "orbital make-up of the electronic states", "method": {"name": "r²SCAN, with Löwdin's projections of the states", "program": "our DFT code", "known_error": "In our tests on 61 crystals, our DFT code and VASP agreed within 0.05 eV on a centre and 1 point on a share nine times in ten, but another choice of orbitals often changes a share by 10 to 60% of itself, and typically moves a centre by 0.1 eV, or by 0.3 for an early metal's d and 0.7 for a metal's p."}, "notes": ["Our DFT code projects the states on free atoms' orbitals, made orthogonal by Löwdin's method, and our own script averages over energy, so counts and shares are approximate.", "A shell's centre is the mean energy of the middle 80% of its filled states, over all its element's atoms, and its marks are the means around their 10% and 90% points. Its count includes its share of the bonds, so a formally empty shell has one too.", "Energies are from the Fermi level, and states are counted down to −17 eV. A shell may have gaps between its marks, so its centre is a mean and needn't be a level. Weight in a distant band can pull a mark far out, and the centre too.", "Densities of states are of both spins, and are converged to about 5%, except beside narrow peaks and in dips. Those at the Fermi level are averaged over about 0.1 eV, so beside a steep edge they take in its tail.", "The rest of the states lies in shells that aren't named, such as most elements' outer s, or in no orbital, as between the atoms. Most metals' empty p shells aren't projected on, so their neighbours' counts and shares take in part of that weight.", "The d shell of Sc is wide enough to take in part of the neighbours' states, so its weight in the filled states and at the Fermi level can be too high."], "caution": "The crystal's structure or ground state is in some doubt; see the notes after the results.", "values": {"filled_shells": {"Sc 3d": {"electrons_per_atom": 1.8, "centre_eV": -0.92, "lower_mark_eV": -2.0, "upper_mark_eV": -0.2}, "Zr 4d": {"electrons_per_atom": 3.2, "centre_eV": -0.99, "lower_mark_eV": -2.1, "upper_mark_eV": -0.2}}, "states_at_the_fermi_level_per_eV_per_atom": 1.12, "mean_states_per_eV_per_atom_in_ranges_from_the_fermi_level": {"−1.5 to 0 eV": 1.34, "−0.3 to 0 eV": 1.49, "0 to 0.3 eV": 0.89, "0 to 1.5 eV": 1.35}, "shares_at_the_fermi_level_percent": {"Sc 3d": 53, "Zr 4d": 32, "the rest": 15}, "states_at_the_fermi_level_per_eV_per_atom_of_its_element": {"Sc 3d": 0.89, "Zr 4d": 1.07}}, "structure": {"cell": {"a": 5.693, "c": 15.522}, "sites": [["Sc", "3a", 0, 0, 0], ["Sc", "9e", 0.6715, 0, 0.5], ["Zr", "6c", 0, 0, 0.3312]], "relaxed_in": "r²SCAN", "starting_structure": "a calculated one from the Alexandria database"}, "ground_state": {"method": "r²SCAN", "program": "our DFT code", "energy_above_hull_meV_per_atom": 20, "magnetic_order": "ferrimagnetic"}, "notes_on_the_results": {"notes": ["Within 1.5 eV of the Fermi level the density of states, per eV and atom and averaged over about 0.1 eV, is highest (2.08) at the upper end of that range. Within 1.5 eV of the Fermi level it is lowest (0.85) at +0.15 eV.", "The remaining notes are on the crystal's structure and ground state.", "Another structure of this formula, one from the Materials Project in space group C2/m, lies 15 meV per atom below the crystal.", "DFT often gives a metal weak moments that the real one lacks, so this one's may not be real."]}, "run_times": {"this_property": ["Our DFT code, r²SCAN single point with density of states (6 atoms, 8×8×8 k-mesh, 14×14×14 k-mesh for the density of states, spin-polarised): 74 s on 16 vCPUs (Intel Xeon)."]}}